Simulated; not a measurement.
{"formula": "Ba2SrSnO", "space_group": "Imma", "property": "Seebeck coefficient against doping and temperature", "of": {"carriers": "holes"}, "method": {"name": "Boltzmann equation at a constant relaxation time, on HSE06's bands with spin–orbit coupling, as our own script fitted them to its levels and r²SCAN's", "program": "The DFT code and BoltzTraP2 26.3.1", "known_error": "In our tests on five undoped semimetals at 300 K, it had the wrong sign in two, and missed the measured coefficients by 8 to 79 μV/K, while it gave another, Fe₂VAl, a false gap of about 1 eV. In later tests with the DFT code on ScAs and WSi₂, whose bands overlap by over 1 eV, it had the right signs, and missed their small coefficients by up to 7 μV/K. Our only test on a doped crystal whose bands overlap by over 0.1 eV in r²SCAN was Cu₃SbSe₄, which is really a semiconductor, and there it missed measured coefficients by up to 370 μV/K."}, "notes": ["BoltzTraP2 interpolated the bands from 290 k-points that symmetry leaves distinct, and misses further points near the edges by about 3 meV.", "Each mass is that of one parabolic band with as many holes and the same conductivity or Seebeck coefficient. Those are of the holes alone, and count the undoped crystal's own among them.", "The values without an axis are for grains of all orientations side by side.", "While one sign of carrier conducts, the coefficient depends on how the relaxation time changes with energy, and not on its length. The second set of values has scattering in proportion to the density of states, which in doped crystals missed measurements by more, nearly always falling short, and sometimes had the wrong sign. Among undoped semimetals it had the measured sign in CoSi, NbP, NbAs, TaAs and ScAs, but on r²SCAN's bands not in Fe₂VAl.", "Doping only moves the Fermi level in the static crystal's bands, which is crude at 10²¹ per cm³. Phonon drag and polarons are left out, and whether the crystal can be so doped or so heated isn't calculated."], "caution": "Some of these results are doubtful; see the notes after them.", "values": {"net_doping_per_cm3": [1e+18, 1e+19, 1e+20, 1e+21], "seebeck_coefficient_microvolt_per_K": {"300 K": [17, 130, 39, null], "600 K": [15, 59, 83, null], "900 K": [15, 35, 105, null]}, "seebeck_coefficient_with_scattering_by_density_of_states_microvolt_per_K": {"300 K": [-5, 27, 12, null], "600 K": [24, 35, 29, null], "900 K": [33, 36, 35, null]}, "seebeck_coefficient_by_axis_microvolt_per_K": {"a": {"300 K": [-18, 78, 53, null], "600 K": [-40, 6, 105, null], "900 K": [-33, -10, 123, null]}, "b": {"300 K": [50, 158, 34, null], "600 K": [50, 88, 73, null], "900 K": [47, 62, 95, null]}, "c": {"300 K": [-29, 81, 54, null], "600 K": [-43, 6, 107, null], "900 K": [-33, -9, 126, null]}}, "conductivity_over_relaxation_time_1e18_per_ohm_m_s": {"300 K": [1.4, 2.2, 13, null], "600 K": [3.8, 4.1, 12, null], "900 K": [6.6, 6.8, 12, null]}, "conductivity_over_relaxation_time_by_axis_1e18_per_ohm_m_s": {"a": {"300 K": [0.98, 1.3, 5.3, null], "600 K": [2.2, 2.2, 5.5, null], "900 K": [4.0, 3.9, 6.0, null]}, "b": {"300 K": [2.3, 4.3, 27, null], "600 K": [7.1, 7.9, 25, null], "900 K": [12, 13, 23, null]}, "c": {"300 K": [0.9, 1.1, 5.3, null], "600 K": [2.1, 2.1, 5.5, null], "900 K": [3.9, 3.8, 6.0, null]}}, "undoped_seebeck_coefficient_microvolt_per_K": {"300 K": -8, "600 K": 10, "900 K": 13}, "undoped_seebeck_coefficient_with_scattering_by_density_of_states_microvolt_per_K": {"300 K": -8, "600 K": 23, "900 K": 32}, "undoped_seebeck_coefficient_by_axis_microvolt_per_K": {"a": {"300 K": -36, "600 K": -45, "900 K": -36}, "b": {"300 K": 20, "600 K": 45, "900 K": 45}, "c": {"300 K": -47, "600 K": -48, "900 K": -36}}, "undoped_conductivity_over_relaxation_time_1e18_per_ohm_m_s": {"300 K": 1.4, "600 K": 3.8, "900 K": 6.6}, "undoped_conductivity_over_relaxation_time_by_axis_1e18_per_ohm_m_s": {"a": {"300 K": 1.0, "600 K": 2.3, "900 K": 4.0}, "b": {"300 K": 2.3, "600 K": 7.1, "900 K": 12}, "c": {"300 K": 0.92, "600 K": 2.2, "900 K": 3.9}}, "undoped_carriers_of_each_sign_per_cm3": {"300 K": 3.1e+18, "600 K": 1.3e+19, "900 K": 3e+19}, "fermi_level_below_the_valence_band_top_eV": {"300 K": [0.04, 0.08, 0.23, null], "600 K": [0.04, 0.06, 0.22, null], "900 K": [0.05, 0.07, 0.19, null]}, "conductivity_mass_in_electron_masses": {"300 K": [0.14, 0.15, 0.22, null], "600 K": [0.18, 0.18, 0.24, null], "900 K": [0.23, 0.23, 0.27, null]}, "seebeck_mass_in_electron_masses": {"300 K": [0.32, 0.37, 0.28, null], "600 K": [0.34, 0.34, 0.33, null], "900 K": [0.36, 0.36, 0.38, null]}, "highest_power_factor_over_relaxation_time_1e10_W_per_m_K2_s": {"300 K": 5.3, "600 K": 8.7, "900 K": 21}, "doping_at_that_power_factor_per_cm3": {"300 K": 2e+19, "600 K": 8e+20, "900 K": 1e+21}, "seebeck_coefficient_at_that_power_factor_microvolt_per_K": {"300 K": 119, "600 K": 45, "900 K": 68}, "with_a_coefficient_of_at_least_100_microvolt_per_K": {"highest_power_factor_over_relaxation_time_1e10_W_per_m_K2_s": {"600 K": 8.3, "900 K": 15}, "doping_at_that_power_factor_per_cm3": {"600 K": 6e+19, "900 K": 2e+20}, "seebeck_coefficient_at_that_power_factor_microvolt_per_K": {"600 K": 100, "900 K": 100}}, "overlap_of_these_bands_eV": 0.04}, "structure": {"cell": {"a": 7.627, "b": 10.451, "c": 7.654}, "sites": [["Ba", "8g", 0.25, 0.0105, 0.25], ["Sr", "4e", 0, 0.25, 0.9766], ["Sn", "4e", 0, 0.25, 0.5057], ["O", "4a", 0, 0, 0]], "relaxed_in": "r²SCAN+rVV10", "starting_structure": "a calculated one, made by putting other elements into a structure from the Materials Project or the Crystallography Open Database and relaxing it with the learned potential PET-OMat"}, "ground_state": {"method": "r²SCAN+rVV10", "program": "dft", "energy_above_hull_meV_per_atom": 24, "magnetic_order": "none"}, "notes_on_the_results": {"notes": ["The bands are r²SCAN's, corrected by a fit to HSE06's own levels at 50 k-points. Near the edges the fit misses a point that is left out of it by about 15 meV, on average.", "The bands have an overlap of 0.04 eV, against an overlap of 0.10 eV in r²SCAN with spin–orbit coupling. A narrow gap or an overlap can change much with the method, and these results with it.", "Within 0.3 eV of their top, the valence bands have maxima at Γ (one valley), at a point near k = (0.14, 0, 0) (2 valleys, 0.08 eV lower) and at a point near k = (0.06, 0, 0.06) (4 valleys, 0.29 eV lower). Here k is in the reciprocal axes of the conventional cell. Near the conduction band's bottom the fit misses one of HSE06's own levels by 91 meV. Valleys with a barrier of under 15 meV between them count as one.", "If the real crystal has a gap, even HSE06 may leave it too narrow or closed, since the structure was relaxed without one, which can move the bonds that set it.", "The undoped crystal's own electrons and holes change the coefficient by 10 μV/K or more up to 10¹⁹ per cm³ at 300 K, up to 10¹⁹ at 600 K and up to 10²⁰ at 900 K, and the second set's often at heavier doping and lower temperature too. Those values hang on the overlap, and on giving electrons and holes the same relaxation time.", "The undoped values hang on the overlap, and the coefficient above all on the assumption that electrons and holes have the same relaxation time.", "A null Seebeck coefficient at one doping is where the Fermi level would lie over 0.5 eV beyond the overlap, which wasn't calculated.", "The highest power factor is sought among the dopings of 10¹⁷ to 10²¹ per cm³ that give the coefficient the carriers' own sign, and leave the Fermi level within 0.5 eV of the overlap. At 600 and 900 K it is still rising at one of those limits. At 600 and 900 K its coefficient is under 100 μV/K in size, so the carriers' own conduction of heat would leave a poor thermoelectric.", "The remaining notes are on the crystal's structure and ground state.", "The ground state's bands, in r²SCAN+rVV10, touch or overlap only slightly, and that functional can close a real gap."]}, "run_times": {"this_property": ["r²SCAN single point, 2 runs (10 atoms): 7 s (3×3×3 k-mesh) and 18 s (5×5×5 k-mesh) on 4 vCPUs (Intel Xeon).", "r²SCAN single point with band energies, 2 runs (10 atoms, 4×4×4 k-mesh): 10 s (bands at 92 k-points) and 19 s (bands at 434 k-points) on 16 vCPUs (AMD EPYC).", "r²SCAN single point with band energies, 2 runs (10 atoms, 4×4×4 k-mesh): 14 s (bands at 15 k-points) and 15 s (bands at 29 k-points) on 4 vCPUs (Intel Xeon).", "r²SCAN+SOC single point with band energies, 7 runs (10 atoms, 4×4×4 k-mesh): from 10 s (bands at 4 k-points) to 43 s (bands at 100 k-points) on 16 vCPUs, summing to 2.9 min.", "Gaussian-process model of a hybrid's correction to the bands, 4 runs: 1 to 2 s each on 4 vCPUs (AMD EPYC), summing to 6 s.", "HSE06+SOC single point with band energies, 3 runs (10 atoms, 16 k-points, light settings): from 82 s (bands at 13 k-points) to 1.8 min (bands at 18 k-points) on 16 vCPUs (AMD EPYC), summing to 4.9 min.", "BoltzTraP2, band interpolation and Boltzmann transport (10 atoms, 12 bands, 290 irreducible k-points): 9 s on 4 vCPUs (AMD EPYC).", "BoltzTraP2, band interpolation and search for valleys (10 atoms, 12 bands, 290 irreducible k-points): 6 s on 4 vCPUs (AMD EPYC).", "Together these used 2.3 vCPU-hours."]}}